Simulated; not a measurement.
{"property": "binding energies and charge levels of a defect pair", "host": "crystalline InGaZnO₄, with Ga and Zn ordered in rows", "formula": "InGaZnO4", "space_group": "P2/m", "defect": "Ga on a site of Zn next to a vacancy of In", "symbol": "Ga_Zn–v_In", "method": "The defects' values and the gaps are calculated by DFT, and not measured. The main ones are the hybrid HSE06's, with PBE0's and r²SCAN's beside them where those were obtained. The program is the DFT code, a plane-wave PAW code, at 420 eV, with one mean-value k-point in each supercell. In every functional the cell is held at r²SCAN's lattice, and the host's sites and the distances between them are r²SCAN's. At each charge r²SCAN relaxed many starts in the small cell (sites, bonds made or broken, spins and random moves), and the best of those in the main cell. HSE06 then relaxed the best few at the charges that might be stable, with further starts where a carrier might settle on one atom. PBE0, whose gap is wider, relaxed HSE06's lowest states again. Charged cells have Kumagai and Oba's correction (Phys. Rev. B 89, 195205), by our own code, with the static permittivity. Band edges are the perfect crystal's in the same functional, a hybrid's from a coarse mesh plus r²SCAN's change to a fine one, and they aren't shifted to the measured gap. As a check of the size, r²SCAN's lowest structures were relaxed again in the large cell. There is no spin–orbit coupling, dispersion term or vibrational energy. Each run's spin is collinear and fixed. Open shells with no net spin were tried only on dangling bonds in a covalent crystal, or where some moments had turned over by themselves. Holes on separate anions were mostly tried only with parallel spins, so their net spin is undecided.", "known_error": "Against 60 measured levels of pairs, most of them in Si and none a deep one in an oxide, this method's HSE06 missed by 0.09 eV on average and by at most 0.42, so close levels or spins may be in the wrong order, and 14 of the 60 came out metastable or at or beyond a band's edge. Against 18 measured binding energies HSE06 missed by 0.21 eV on average and by at most 0.74, nearly always binding too strongly. Other functionals' values weren't checked against measurements. Levels in wide-gap oxides and nitrides are probably less sure, since they move with the share of exact exchange. The large cell moved about 95% of r²SCAN's levels and bindings by 0.09 eV or less, though it tends to move a layered host's further. Searching 61 defects again, with three times the random moves, found a lower state in HSE06 for 5 of them, by 0.2 to 0.5 eV, and at 7 of 183 stable charges.", "definitions": "The two parts are nearest neighbours of their kinds of site, and an interstitial lies beside its partner or on an atom beside it. A binding energy is the separate parts' energy less the pair's, so it's positive where they attract. At a fixed charge the parts share it in the cheapest way that their counted states allow, which may leave a hole (h⁺) or an electron (e⁻) to the crystal. At a given Fermi level each has its own stable charge, and electrons come and go at that level. A neutral defect is the lowest of its neutral state and its charged ones with their carriers given to the crystal, at the band's edge or self-trapped. Each charge has the lowest sites, shape and spin that were found for it, so a level may join states on unlike sites. Levels are thermodynamic. Stable charges, structures and unlabelled values are HSE06's. A level at or just beyond an edge is of a localised state, and may lie inside the real gap, above all where HSE06's is too narrow. Another functional's values are for the same charges, from its own valence band, and may lie outside its own gap. They're left out where no such state was obtained in it, or its lowest isn't counted. A state isn't counted if a carrier has over 30% of its weight spread on the far half of the atoms, so shallow, hydrogen-like levels are missing, and such a donor or acceptor shows as charged across the gap. Nor is one in which the host breaks down at an extreme charge, by joining its anions with more holes than the parts bring or by further atoms leaving their sites, though most that have a milder charge's shape do count, as do most pairs with v_O at +2. Such states weren't searched in full. A state's energy is its cell's less the perfect cell's, with its electrons exchanged at the valence band's top and no reservoir for its atoms. Its nearest atoms are in Å from its middle. An atom's moment is the spin in its share of the cell, which can be a neighbour's dangling bond's. A small v is a vacancy.", "notes_with_values_in_HSE06_unless_they_name_another_method": ["Some of these results are doubtful; see the notes after them."], "band_gap_eV": {"HSE06": 2.98, "PBE0": 3.68, "r2SCAN": 1.78}, "binding_energies": {"at_fixed_charge": [{"reaction": "Ga_Zn(+1) + v_In(0) + h⁺ → Ga_Zn–v_In(+2)", "doubt": "Undecided, since in HSE06 it would move by -0.6 eV with the rearranged states that aren't counted.", "binding_eV": {"HSE06": 0.57}}, {"reaction": "Ga_Zn(+1) + v_In(0) → Ga_Zn–v_In(+1)", "binding_eV": {"HSE06": 0.01, "PBE0": 0.01, "r2SCAN": 0.02, "r2SCAN_in_the_large_cell": -0.08}}, {"reaction": "Ga_Zn(+1) + v_In(-2) → Ga_Zn–v_In(-1)", "binding_eV": {"HSE06": 0.76, "PBE0": 0.76, "r2SCAN": 0.71, "r2SCAN_in_the_large_cell": 0.7}}, {"reaction": "Ga_Zn(+1) + v_In(-3) → Ga_Zn–v_In(-2)", "binding_eV": {"HSE06": 0.96, "PBE0": 0.96, "r2SCAN": 0.97, "r2SCAN_in_the_large_cell": 0.96}}], "by_fermi_level_in_HSE06": [{"fermi_level": "the valence band's top", "reaction": "Ga_Zn(+1) + v_In(0) → Ga_Zn–v_In(+2) + e⁻", "doubt": "Undecided, since in HSE06 it would move by -0.6 eV with the rearranged states that aren't counted.", "binding_eV": {"HSE06": 0.57}}, {"fermi_level": "mid-gap", "reaction": "Ga_Zn(+1) + v_In(-3) → Ga_Zn–v_In(-2)", "binding_eV": {"HSE06": 0.96}}, {"fermi_level": "the conduction band's bottom", "reaction": "Ga_Zn(+1) + v_In(-3) → Ga_Zn–v_In(-2)", "binding_eV": {"HSE06": 0.96}}], "between_neutral_defects_in_HSE06": {"binding_eV": {"HSE06": 1.72}, "with_their_carriers_in_the_crystal": ["Ga_Zn(+1)"]}, "further_apart_in_r2SCAN": {"charge": -2, "about": "Some pairings beyond nearest neighbours, on the nearest pair's kinds of site, each relaxed once at its spin, with no search. A negative energy means that it's bound more strongly.", "pairings": [{"sites_apart_Å": 4.85, "energy_above_the_nearest_pair_eV": {"r2SCAN": 0.18}}, {"sites_apart_Å": 4.86, "energy_above_the_nearest_pair_eV": {"r2SCAN": 0.16}}]}}, "stable_charges_in_HSE06": [2, 1, -1, -2], "charge_transition_levels": [{"transition": "(+2/+1)", "above_valence_band_eV": {"HSE06": 0.57}, "below_conduction_band_in_HSE06_eV": 2.42}, {"transition": "(+1/-1)", "above_valence_band_eV": {"HSE06": 1.0, "PBE0": 1.38, "r2SCAN": -0.09, "r2SCAN_in_the_large_cell": -0.13}, "below_conduction_band_in_HSE06_eV": 1.98}, {"transition": "(-1/-2)", "above_valence_band_eV": {"HSE06": 1.25, "PBE0": 1.64, "r2SCAN": 0.45, "r2SCAN_in_the_large_cell": 0.45}, "below_conduction_band_in_HSE06_eV": 1.73}], "levels_of_metastable_charges_between": [{"transition": "(+1/0)", "above_valence_band_eV": {"HSE06": 1.27}, "below_conduction_band_in_HSE06_eV": 1.72}, {"transition": "(0/-1)", "above_valence_band_eV": {"HSE06": 0.73}, "below_conduction_band_in_HSE06_eV": 2.25}], "parts_alone": {"Ga_Zn": {"stable_charges_in_HSE06": [1], "charge_transition_levels": []}, "v_In": {"stable_charges_in_HSE06": [0, -2, -3], "charge_transition_levels": [{"transition": "(0/-2)", "above_valence_band_eV": {"HSE06": 1.38, "PBE0": 1.76, "r2SCAN": 0.25, "r2SCAN_in_the_large_cell": 0.26}, "below_conduction_band_in_HSE06_eV": 1.6}, {"transition": "(-2/-3)", "above_valence_band_eV": {"HSE06": 1.45, "PBE0": 1.84, "r2SCAN": 0.7, "r2SCAN_in_the_large_cell": 0.71}, "below_conduction_band_in_HSE06_eV": 1.53}], "levels_of_metastable_charges_between": [{"transition": "(0/-1)", "above_valence_band_eV": {"HSE06": 1.49, "PBE0": 1.86, "r2SCAN": 0.08, "r2SCAN_in_the_large_cell": 0.11}, "below_conduction_band_in_HSE06_eV": 1.49}, {"transition": "(-1/-2)", "above_valence_band_eV": {"HSE06": 1.27, "PBE0": 1.66, "r2SCAN": 0.43, "r2SCAN_in_the_large_cell": 0.41}, "below_conduction_band_in_HSE06_eV": 1.71}]}}, "states": [{"method": "HSE06", "charge": 2, "stable_for_fermi_levels_eV": [0.0, 0.57], "net_spin_μB": 2, "structure": "One O lies between the sites, with 1 O at 1.30 Å and 1 In at 2.17 Å. One Ga lies on a 5-fold site of Zn, with 4 O at 1.83 to 1.92 Å. A 6-fold site of In is empty, 1.51 Å from the O and 3.45 Å from the Ga. A 4-fold site of O is empty, 1.72 Å from the O and 3.80 Å from the Ga. The two empty sites are 2.17 Å apart. Those two atoms are 4.60 Å apart. Of the host's other atoms, these have drawn together: O–In from 3.38 to 2.38 Å. Of the host's other atoms, these have drawn apart: In–O from 2.17 to 2.84 Å. Its largest moments, in μB, are 0.92 on O, 0.52 on O and 0.43 on O.", "energy_eV": {"HSE06": 5141.964}, "of_which_Kumagai_Oba_correction_eV": 0.129, "nearest_atoms": ["O -0.11 1.20 -1.25", "Ga 0.62 -1.98 2.00", "O 0.90 1.61 -1.95", "O 0.59 -2.19 0.18", "O 0.66 -0.14 2.29", "O 2.22 -2.87 2.46", "O -1.03 -2.89 2.35", "In -1.14 2.98 -0.54", "Zn -1.01 0.85 2.34", "In -2.82 -0.19 -1.10", "O 2.43 -1.12 -1.98", "O 0.67 -1.89 4.39", "O 2.48 1.03 0.29", "O -0.99 2.69 1.81", "O -1.32 -1.20 -2.08", "O -2.64 1.83 -1.84", "O -2.70 -0.09 2.26", "Zn 0.60 1.78 -4.06", "In 2.40 2.83 -0.79"]}, {"method": "HSE06", "charge": 1, "stable_for_fermi_levels_eV": [0.57, 1.0], "net_spin_μB": 1, "structure": "One O lies between the sites, with 1 O at 1.30 Å and 1 In at 2.18 Å. One Ga lies on a 5-fold site of Zn, with 4 O at 1.81 to 1.93 Å. A 6-fold site of In is empty, 1.50 Å from the O and 3.46 Å from the Ga. A 4-fold site of O is empty, 1.72 Å from the O and 5.46 Å from the Ga. The two empty sites are 2.17 Å apart. Those two atoms are 4.11 Å apart. Of the host's other atoms, these have drawn together: O–In from 3.38 to 2.35 Å. Its largest moments, in μB, are 0.53 on O and 0.42 on O.", "energy_eV": {"HSE06": 5142.532}, "of_which_Kumagai_Oba_correction_eV": -0.066, "nearest_atoms": ["O -0.51 0.97 0.20", "Ga 1.82 -1.29 -2.33", "O 0.47 1.44 -0.51", "O 2.05 -1.38 -0.53", "O 0.19 -0.46 -2.74", "O 1.77 -3.11 -2.79", "O 3.43 -0.31 -2.71", "In -1.55 2.75 0.93", "Zn -1.43 0.63 3.79", "In -3.24 -0.42 0.36", "O 0.16 -2.47 1.63", "O 1.75 -1.31 -4.75", "O -1.41 2.48 3.26", "O 2.08 0.81 1.77", "O -1.75 -1.43 -0.64", "O -3.03 1.59 -0.38", "O -3.12 -0.32 3.70", "Zn 0.20 1.53 -2.60", "In 1.99 2.59 0.68"], "next_state_found": {"method": "HSE06", "higher_by_eV": {"HSE06": 0.32}, "net_spin_μB": 1, "structure": "One O lies between the sites, with 1 O at 1.30 Å and 1 Zn at 2.25 Å. One Ga lies on a 5-fold site of Zn, with 5 O at 1.82 to 2.19 Å. A 6-fold site of In is empty, 1.76 Å from the O and 3.73 Å from the Ga. A 4-fold site of O is empty, 1.13 Å from the O and 3.92 Å from the Ga. The two empty sites are 2.17 Å apart. Those two atoms are 2.96 Å apart. Of the host's other atoms, these have drawn apart: In–O from 2.17 to 3.23 Å. Its largest moments, in μB, are 0.53 on O and 0.44 on O."}}, {"method": "HSE06", "charge": 0, "stable_for_fermi_levels_eV": null, "net_spin_μB": 2, "structure": "One Ga lies on a 5-fold site of Zn, with 5 O at 1.83 to 2.34 Å. A 6-fold site of In is empty, 3.53 Å from the Ga. Its largest moments, in μB, are 0.93 on O and 0.93 on O.", "energy_eV": {"HSE06": 5143.799}, "of_which_Kumagai_Oba_correction_eV": 0}, {"method": "HSE06", "charge": -1, "stable_for_fermi_levels_eV": [1.0, 1.25], "net_spin_μB": 1, "structure": "One Ga lies on a 5-fold site of Zn, with 4 O at 1.81 to 1.90 Å. A 6-fold site of In is empty, 3.52 Å from the Ga. Its largest moments, in μB, are 0.93 on O.", "energy_eV": {"HSE06": 5144.533}, "of_which_Kumagai_Oba_correction_eV": 0.299, "nearest_atoms": ["Ga 0.84 0.49 1.47", "O 1.01 0.58 -0.33", "O 2.45 -0.40 1.90", "O 0.87 2.33 1.90", "O -0.79 -0.46 1.78", "O -2.64 -1.52 -2.60", "O 0.90 0.52 3.84", "O -0.87 -2.59 -0.28", "O -2.68 0.54 -0.26", "O -0.82 1.65 -2.67", "O 1.03 -1.54 -2.68"], "next_state_found": {"method": "HSE06", "higher_by_eV": {"HSE06": 0.19}, "net_spin_μB": 1, "structure": "One Ga lies on a 5-fold site of Zn, with 4 O at 1.81 to 1.93 Å. A 6-fold site of In is empty, 3.46 Å from the Ga. Its largest moments, in μB, are 0.90 on O."}}, {"method": "HSE06", "charge": -2, "stable_for_fermi_levels_eV": [1.25, 2.98], "net_spin_μB": 0, "structure": "One Ga lies on a 5-fold site of Zn, with 4 O at 1.81 to 1.90 Å. A 6-fold site of In is empty, 3.52 Å from the Ga.", "energy_eV": {"HSE06": 5145.788}, "of_which_Kumagai_Oba_correction_eV": 0.836, "nearest_atoms": ["Ga 0.84 0.48 1.47", "O 1.01 0.58 -0.33", "O 0.88 2.32 1.89", "O 2.46 -0.40 1.90", "O -0.79 -0.45 1.78", "O 0.91 0.52 3.84", "O -2.70 -1.56 -2.56", "O -0.81 1.67 -2.67", "O -0.85 -2.63 -0.25", "O -2.71 0.57 -0.23", "O 1.05 -1.54 -2.69"], "next_state_found": {"method": "HSE06", "higher_by_eV": {"HSE06": 0.2}, "net_spin_μB": 0, "structure": "One Ga lies on a 5-fold site of Zn, with 4 O at 1.81 to 1.93 Å. A 6-fold site of In is empty, 3.48 Å from the Ga."}}], "search": {"charges_tried": [-4, -3, -2, -1, 0, 1, 2], "r2SCAN_relaxations_in_the_small_cell": 334, "r2SCAN_relaxations_in_the_main_cell": 36, "HSE06_relaxations": 27}, "host_crystal": {"lattice": "relaxed in r²SCAN", "primitive_cell_Å": ["6.6339 0.0247 0.0277", "-1.6478 2.8541 0.0000", "1.6985 0.9806 8.6079"], "atoms_Å": ["Ga 1.6543 2.8578 0.0470", "In 1.6927 2.8800 5.5759", "Ga 0.0327 1.9216 2.4968", "O 1.6350 2.8467 2.2002", "O 0.0520 1.9327 0.3436", "O 6.6606 1.9428 4.4664", "O 5.0066 0.9878 6.7130", "Zn 1.6929 0.9774 8.5639", "In 5.0097 2.8923 5.5897", "Zn 3.3403 1.9285 2.5878", "O 5.0529 2.9173 2.3209", "O 3.2680 1.8868 0.2505", "O 3.3670 1.9440 4.5695", "O 1.6662 0.9620 6.5822"], "static_permittivity_in_r2SCAN_xx_yy_zz": [9.2, 9.1, 17.2], "supercells": {"small": {"atoms": 84, "nearest_image_Å": 9.9}, "main": {"atoms": 168, "nearest_image_Å": 13.2, "matrix": [[-2, -3, 1], [0, 3, -1], [-1, -3, -1]], "k_point": [0.147, 0.187, -0.292]}, "large": {"atoms": 336, "nearest_image_Å": 17.3}}}, "notes_on_the_results": {"notes_with_values_in_HSE06_unless_they_name_another_method": ["Ga_Zn–v_In(+2) is metastable: in r²SCAN the same atoms are 0.48 eV lower as another defect, which isn't counted and wasn't itself searched. There: One O lies 0.64 Å from a 6-fold site of In, with 2 O at 1.46 Å. One Ga lies on a 5-fold site of Zn, with 5 O at 1.81 to 2.36 Å. A 4-fold site of O is empty, 1.94 Å from the O and 5.55 Å from the Ga. Those two atoms are 3.61 Å apart. Of the host's other atoms, these have drawn together: In–O from 3.38 to 2.43 Å.", "Ga_Zn–v_In(+2) has more of the host's atoms off their sites than at -2, so its further carriers may be held by the rearranged host as much as by the defect.", "Ga_Zn–v_In(+2) wasn't searched in full, and its shape wasn't carried to further charges.", "Ga_Zn–v_In(+1) has more of the host's atoms off their sites than at -2, so its further carriers may be held by the rearranged host as much as by the defect.", "Ga_Zn–v_In(0) is metastable: in r²SCAN the same atoms are 0.11 eV lower as another defect, which isn't counted and wasn't itself searched. There: One Ga lies on a 6-fold site of In, with 6 O at 1.93 to 2.15 Å. A 5-fold site of Zn is empty, 3.59 Å from the Ga. Of the host's other atoms, these have drawn together: O–O from 3.07 to 1.49 Å. Of the host's other atoms, these have drawn apart: O–In from 2.15 to 2.96 Å.", "In r²SCAN, at some Fermi levels, the atoms of Ga_Zn–v_In are lower as another defect of charge 0, which isn't counted. There: One Ga lies on a 6-fold site of In, with 6 O at 1.93 to 2.15 Å. A 5-fold site of Zn is empty, 3.59 Å from the Ga. Of the host's other atoms, these have drawn together: O–O from 3.07 to 1.49 Å. Of the host's other atoms, these have drawn apart: O–In from 2.15 to 2.96 Å.", "v_In(0) has more of the host's atoms off their sites than at -3, so its further carriers may be held by the rearranged host as much as by the defect.", "v_In(+1) has a state in which atoms of the host have joined or left their sites to take the further holes, which isn't counted. It would lie under the less positive charges for a Fermi level below 0.60 eV."]}, "run_times": ["search of many r²SCAN relaxations, four at a time, in the small cell, 12 runs (83 to 84 atoms): 394 to 2,908 s each on 16 vCPUs (AMD EPYC).", "r²SCAN relaxation, in the main cell, 39 runs: 66 to 604 s each on 8 vCPUs (AMD EPYC, Intel Xeon).", "HSE06 band edges, in the primitive cell (14 atoms): 20 s on 32 vCPUs (AMD EPYC).", "r²SCAN band edges, in the primitive cell, 2 runs (14 atoms): 8 to 75 s each on 32 vCPUs (AMD EPYC).", "HSE06 relaxation, in the main cell, 28 runs: 7 to 33 s each on one H100.", "r²SCAN relaxation, in the large cell: 64 s on 32 vCPUs (AMD EPYC).", "r²SCAN relaxation, in the large cell, 3 runs: 7 to 13 s each on one H100.", "PBE0 relaxation, in the main cell, 4 runs: 6 to 12 s each on one H100.", "PBE0 band edges, in the primitive cell (14 atoms): 19 s on 32 vCPUs (AMD EPYC)."]}